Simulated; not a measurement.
{"formula": "La6AgSe5", "space_group": "C2/m", "property": "orbital make-up of the electronic states", "method": {"name": "r²SCAN+rVV10, with Löwdin's projections of the states", "program": "our DFT code", "known_error": "In our tests on 61 crystals, our DFT code and VASP agreed within 0.05 eV on a centre and 1 point on a share nine times in ten, but another choice of orbitals often changes a share by 10 to 60% of itself, and typically moves a centre by 0.1 eV, or by 0.3 for an early metal's d and 0.7 for a metal's p."}, "notes": ["Our DFT code projects the states on free atoms' orbitals, made orthogonal by Löwdin's method, and our own script averages over energy, so counts and shares are approximate.", "A shell's centre is the mean energy of the middle 80% of its filled states, over all its element's atoms, and its marks are the means around their 10% and 90% points. Its count includes its share of the bonds, so a formally empty shell has one too.", "Energies are from the Fermi level, and states are counted down to −12 eV, or −17 for La 5d and Se 4p. A shell may have gaps between its marks, so its centre is a mean and needn't be a level. Weight in a distant band can pull a mark far out, and the centre too.", "Densities of states are of both spins, and are converged to about 5%, except beside narrow peaks and in dips. Those at the Fermi level are averaged over about 0.1 eV, so beside a steep edge they take in its tail.", "The rest of the states lies in shells that aren't named, such as most elements' outer s, or in no orbital, as between the atoms. Most metals' empty p shells aren't projected on, so their neighbours' counts and shares take in part of that weight.", "The d shell of La is wide enough to take in part of the neighbours' states, so its weight in the filled states and at the Fermi level can be too high.", "The f shell of La is empty in the free atom, so its count is mixed in from other states, and its weight in the filled states and at the Fermi level depends much on the projection.", "These states are calculated without spin–orbit coupling, which would split Se 4p."], "structure": {"cell": {"a": 7.495, "b": 12.963, "c": 7.479, "beta": 109.5}, "sites": [["Ag", "2a", 0, 0, 0], ["La", "4i", 0.2541, 0, 0.7471], ["La", "8j", 0.2468, 0.3305, 0.7474], ["Se", "2d", 0, 0.5, 0.5], ["Se", "4g", 0, 0.3339, 0], ["Se", "4h", 0, 0.1662, 0.5]], "relaxed_in": "r²SCAN+rVV10", "starting_structure": "a calculated one from the Alexandria database"}, "values": {"filled_shells": {"Ag 4d": {"electrons_per_atom": 9.7, "centre_eV": -5.45, "lower_mark_eV": -5.5, "upper_mark_eV": -5.2}, "La 5d": {"electrons_per_atom": 2.2, "centre_eV": -2.78, "lower_mark_eV": null, "upper_mark_eV": -0.3}, "La 4f": {"electrons_per_atom": 0.2, "centre_eV": -2.5, "lower_mark_eV": -4.7, "upper_mark_eV": -0.1}, "Se 4p": {"electrons_per_atom": 4.4, "centre_eV": -4.31, "lower_mark_eV": -5.1, "upper_mark_eV": -3.7}}, "states_at_the_fermi_level_per_eV_per_atom": 0.58, "mean_states_per_eV_per_atom_in_ranges_from_the_fermi_level": {"−1.5 to 0 eV": 0.39, "−0.3 to 0 eV": 0.51, "0 to 0.3 eV": 0.59, "0 to 1.5 eV": 1.08}, "shares_at_the_fermi_level_percent": {"La 5d": 70, "La 4f": 12, "Se 4p": 5, "the rest": 12}, "states_at_the_fermi_level_per_eV_per_atom_of_its_element": {"Ag 4d": 0.034, "La 5d": 0.82, "La 4f": 0.14, "Se 4p": 0.073}}, "ground_state": {"method": "r²SCAN+rVV10", "program": "our DFT code", "energy_above_hull_meV_per_atom": 23, "magnetic_order": "none"}, "notes_on_the_results": {"notes": ["Part of La 5d lies far down, among the s bands, which pull its lower mark down to −8.0 eV, so that isn't given as a value.", "Within 1.5 eV of the Fermi level the density of states, per eV and atom and averaged over about 0.1 eV, is highest (3.70) at the upper end of that range. Unaveraged, it is under 0.002, as in a gap or a very light band, from about −2.57 to −1.32 eV."]}, "run_times": {"this_property": ["Our DFT code, r²SCAN+rVV10 single point with density of states (12 atoms, 180 k-points, 1,210-point k-mesh for the density of states): 79 s on 16 vCPUs (AMD EPYC)."]}}